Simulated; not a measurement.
{"formula": "HgFeNpO6", "space_group": "P4_2nm", "property": "relaxed structure and formation energy", "method": {"name": "r²SCAN+U (U = 2.5 eV on Fe)", "program": "dft", "known_error": "On oxides and halides with a U in our tests, it missed measured formation enthalpies by 0.03 eV per atom and volumes by 1% on average."}, "notes": ["A learned potential took the relaxation's first steps, and DFT finished it. No distortion of lower symmetry was looked for, except any that an order of spins or orbitals brings, so the crystal may be unstable against one.", "The values with spin–orbit coupling rest on a further run, with no atom moved and the spins started along c. All the others leave it out. With Pa to Cm we haven't tested the coupling's effect on the formation energy against measurement, and it can differ much between functionals and between programs.", "The hull is built from a list of measured and predicted phases of these elements, in the same method. Most of those were relaxed by a learned potential and then loosely by DFT, which in a few left the potential's cell as it was.", "The energies of the metals with a U, and of O₂, F₂ and Cl₂, each have a shift that is fitted to measured formation enthalpies.", "A label such as O1 counts that element's sites, in the structure's order.", "Our list of phases has no other structure of this formula, so none was compared.", "Neptunium has no stable isotope, so this crystal is radioactive.", "Its gap is called direct or indirect in the zone of the magnetic cell, which is twice as large as the crystal's primitive cell and folds its bands.", "Its band edges weren't searched for again with spin–orbit coupling, so its gap with that may be too wide. Its two gaps alone don't show whether spin–orbit coupling has inverted the bands.", "In our tests on oxides, the gap in r²SCAN with a U missed measured ones by 0.5 eV on average, and was about as often too wide as too narrow.", "With spin–orbit coupling a gap in r²SCAN+U is usually too narrow, unless the bands are inverted, so it needn't be nearer the real one than the gap without.", "r²SCAN+U can choose the wrong magnetic order, or give one to a crystal that really has none."], "structure": {"cell": {"a": 4.878, "c": 9.849}, "sites": [["Hg", "2a", 0, 0, 0], ["Fe", "2a", 0, 0, 0.3396], ["Np", "2a", 0, 0, 0.6712], ["O", "4c", 0.1797, 0.1797, 0.5018], ["O", "4c", 0.2167, 0.2167, 0.1882], ["O", "4c", 0.2175, 0.2175, 0.8123]], "relaxed_in": "r²SCAN+U (U = 2.5 eV on Fe)", "before_relaxation": {"source": "a calculated one from the Alexandria database", "space_group": "P4_2nm", "cell": {"a": 4.98, "c": 9.802}, "sites": [["Hg", "2a", 0, 0, 0], ["Fe", "2a", 0, 0, 0.3333], ["Np", "2a", 0, 0, 0.6687], ["O", "4c", 0.1762, 0.1762, 0.5007], ["O", "4c", 0.2136, 0.2136, 0.1879], ["O", "4c", 0.2139, 0.2139, 0.8095]]}}, "values": {"formation_energy_eV_per_atom": -1.839, "energy_above_hull_meV_per_atom": 115, "band_gap_eV": 0.66, "gap_is_direct": false, "least_direct_gap_eV": 0.67, "density_g_per_cm3": 8.35, "volume_Å3_per_atom": 13.02, "magnetic_order": "antiferromagnetic", "kind_of_order_is_decided_in_this_method": true, "net_moment_μB_per_formula_unit": 0.0, "formation_energy_with_spin_orbit_eV_per_atom": -1.879, "band_gap_with_spin_orbit_eV": 0.42, "dimensions_of_bonding": 3, "is_polar": true, "nearest_neighbours_Å": {"Np–O": 1.96, "Fe–O": 1.97, "Hg–O": 2.21}, "neighbours": {"Hg": "6 O (2 at 2.21 and 4 at 2.38 Å) [HgO₆ octahedron, angles 78 to 102°]", "Fe": "6 O (2 at 1.97, 2 at 2.02 and 2 at 2.11 Å) [FeO₆ octahedron, angles 76 to 97°]", "Np": "6 O (2 at 1.96, 2 at 2.04 and 2 at 2.08 Å) [NpO₆ octahedron, angles 73 to 96°]", "O1": "1 Fe at 2.02 Å, 1 Np at 2.08 Å and 1 Hg at 2.21 Å", "O2": "1 Np at 1.96 Å, 1 Fe at 2.11 Å and 1 Hg at 2.38 Å", "O3": "1 Fe at 1.97 Å, 1 Np at 2.04 Å and 1 Hg at 2.38 Å"}, "shortest_distances_of_other_pairs_Å": {"Hg–Np": 3.24, "Fe–Np": 3.27, "Hg–Fe": 3.34}, "lowest_mixture_of_other_formulas": [{"formula": "HgNpO4", "space_group": "Cmmm", "share_of_atoms": 0.667, "formation_energy_eV_per_atom": -2.22, "structure_is_from": "our own calculations"}, {"formula": "Fe2O3", "space_group": "R-3c", "share_of_atoms": 0.278, "formation_energy_eV_per_atom": -1.703, "structure_is_from": "the Materials Project"}, {"formula": "O2", "share_of_atoms": 0.056}], "energy_above_that_mixture_meV_per_atom": 115}, "notes_on_the_results": {"notes": ["Through its 6 O, Hg shares edges with 1 Fe and 1 Np, and corners with 4 Fe and 4 Np. Through its 6 O, Fe shares edges with 1 Hg and 1 Np, and corners with 4 Hg and 4 Np. Through its 6 O, Np shares edges with 1 Hg and 1 Fe, and corners with 4 Hg and 4 Fe.", "The formation energy is relative to solid Hg, Fe's fitted energy, α-Np and O₂'s fitted energy.", "Occupations of the d shells' natural orbitals, out of 1 for each spin, with U = 2.5 eV on Fe: Fe, majority 1.00, 0.99 × 3, 0.98 and minority 0.25 × 2, 0.12, 0.11, 0.08."]}, "run_times": {"relaxation_and_ground_state": ["The learned potential PET-OMat, first guess at the structure, which DFT may not use (18 atoms): 12 s on 4 vCPUs (AMD EPYC).", "r²SCAN+U single point, 9 runs: from 36 s (18 atoms, 75 k-points, light settings) to 83 s (36 atoms, 32 k-points, spin-polarised, light settings) on 4 vCPUs (Intel Xeon), summing to 10 min.", "r²SCAN+U single point, 9 runs (spin-polarised): from 20 s (18 atoms, 200 k-points) to 2.5 min (36 atoms, 100 k-points) on 16 vCPUs, summing to 8.4 min.", "r²SCAN+U search for the lowest filling of the orbitals (18 atoms, 18 k-points, spin-polarised, light settings): 70 s on 4 vCPUs (Intel Xeon).", "r²SCAN+U relaxation (18 atoms, 72 k-points, spin-polarised, 11 steps): 4.0 min on 16 vCPUs (Intel Xeon).", "r²SCAN+U single point with band energies, 3 runs (36 atoms, spin-polarised): from 68 s (100 k-points, bands at 51 k-points) to 1.8 min (100 k-points, bands at 21 k-points) on 16 vCPUs, summing to 4.4 min.", "r²SCAN+U+SOC single point with band energies (36 atoms, 32 k-points, bands at 10 k-points): 5.8 min on 16 vCPUs (Intel Xeon).", "Together these used 6.8 vCPU-hours."]}}